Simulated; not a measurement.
{"formula": "Na2BiAcF8", "space_group": "Pmmm", "property": "Bader charges", "method": {"name": "r²SCAN, with Bader's analysis of the density", "program": "our DFT code", "known_error": "In our tests on over 100 crystals, our DFT code's and VASP's mean charges of an element differed by 0.01 e in the median, and by about 0.3 e at most, in perchlorates, where our DFT code's match a calculation with all the electrons."}, "notes": ["A Bader charge is not an oxidation state: in a salt it's usually smaller, and in an alloy it also counts how the atoms share the space.", "Our own script averages the atoms' charges, and gives any maximum of the density on a bond between two like atoms of a non-metal or metalloid to those atoms.", "The values leave out spin–orbit coupling.", "The remaining notes are on the crystal's structure and ground state.", "Without spin–orbit coupling, the gap in r²SCAN of a compound of Pb, Bi or Po can be far wider than the real one, as it is in PbTe and Bi₂Te₃.", "With spin–orbit coupling a gap in r²SCAN is usually too narrow, so it needn't be nearer the real one than the gap without."], "values": {"mean_charges_e": {"Na": 0.92, "Bi": 2.27, "Ac": 2.47, "F": -0.82}, "mean_basin_volumes_Å3": {"Na": 8.6, "Bi": 16.6, "Ac": 21.0, "F": 15.7}}, "structure": {"cell": {"a": 4.044, "b": 5.599, "c": 8.048}, "sites": [["Na", "2q", 0, 0, 0.2356], ["Bi", "1f", 0.5, 0.5, 0], ["Ac", "1h", 0.5, 0.5, 0.5], ["F", "2m", 0, 0.2666, 0], ["F", "2n", 0, 0.2469, 0.5], ["F", "4v", 0.5, 0.2557, 0.238]], "relaxed_in": "r²SCAN", "starting_structure": "a calculated one from the Alexandria database"}, "ground_state": {"method": "r²SCAN", "program": "our DFT code", "energy_above_hull_meV_per_atom": 44, "magnetic_order": "none"}, "run_times": {"this_property": ["Our DFT code, r²SCAN single point with Bader charges (12 atoms, 210 k-points): 31 s on 4 vCPUs (Intel Xeon)."]}}